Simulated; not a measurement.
{"formula": "AuS2Br2", "space_group": "P-1", "property": "Mössbauer parameters", "of": {"nucleus": "197Au"}, "method": {"name": "r²SCAN+rVV10", "program": "dft", "known_error": "Those of linear gold(I) were 11 to 38% too small, and those of square-planar gold(III) up to 1.9 mm/s off, most of all where the measured one is near zero."}, "notes": ["Spin–orbit coupling is left out, which can move the gradients at and beside Au. In our tests it moved some heavy elements' by next to nothing, and Bi's in Bi₂Se₃ by over half."], "caution": "The crystal's structure or ground state is in some doubt; see the notes after the results.", "values": {"sites": {"Au": {"isomer_shift_mm_per_s": null, "quadrupole_splitting_mm_per_s": -1.01, "Vzz_1e21_V_per_m2": -9.09, "asymmetry": 0.53, "Vzz_axis": "towards a neighbouring Br"}}}, "structure": {"cell": {"a": 6.368, "b": 6.536, "c": 7.867, "alpha": 95.36, "beta": 112.49, "gamma": 109.98}, "sites": [["Au", "2i", 0.1929, 0.3354, 0.0155], ["S", "2i", 0.0717, 0.094, 0.4145], ["S", "2i", 0.2076, 0.0304, 0.8425], ["Br", "2i", 0.1975, 0.6704, 0.2279], ["Br", "2i", 0.4272, 0.6471, 0.7294]], "relaxed_in": "r²SCAN+rVV10", "starting_structure": "a calculated one from the Alexandria database"}, "ground_state": {"method": "r²SCAN+rVV10", "program": "dft", "energy_above_hull_meV_per_atom": 1, "magnetic_order": "none"}, "notes_on_the_results": {"notes": ["The parameters are for atoms at rest. Velocities are for the γ ray of 77.3 keV. The splitting has the sign of eQVzz, for the ground level's tabulated quadrupole moment Q of +547 mb (Stone, IAEA, INDC(NDS)-0833, 2021).", "At Au the isomer shift comes out as +0.46 mm/s.", "By Löwdin's projections in the DFT code, Au's d orbitals hold 9.44 electrons, and dxy + dx²−y² − (dxz + dyz)/2 − dz² is +0.21, with z along the axis of Vzz. These counts move charge from anions to cations, so they compare only between sites with like neighbours, and to about 0.03 electron. A positive imbalance makes Vzz more positive, but uneven p orbitals, which aren't counted, often outweigh it.", "The isomer shift is against a source in Pt, from the density at the nucleus by a straight line that is fitted to the measured shifts of 12 sites. It misses those by nearly a fifth of their range, so the shift isn't given as a value.", "The remaining notes are on the crystal's structure and ground state.", "In our tests on compounds of Rh, Ir, Pd, Pt or Au with oxygen or a halogen, so narrow a gap in r²SCAN+rVV10 was typically 45 to 65% narrower than HSE06's, which may itself be too wide."]}, "run_times": {"this_property": ["r²SCAN+rVV10 single point with electric field gradients (10 atoms, 175 k-points): 46 s on 4 vCPUs (Intel Xeon).", "r²SCAN+rVV10 single point (10 atoms, 175 k-points): 19 s on 16 vCPUs (Intel Xeon).", "Together these used 8.1 vCPU-minutes."]}}